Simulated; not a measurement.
{"formula": "Co3Pd", "space_group": "I4/mmm", "property": "magnetic moments under pressure", "method": {"name": "r²SCAN, from cells of slightly less and more volume with the shape and atoms relaxed, at 0 K", "program": "dft", "known_error": "In our tests of r²SCAN on three strongly magnetic metals, the net moment's fall with pressure was within 12% of the measured one in two of them, but three times too small in YFe₂, and in 29 crystals whose d ln m/d ln V was 1 or more, another meta-GGA found no magnetic order in half, and typically differed by a factor of two in the rest."}, "notes": ["The remaining notes are on the crystal's structure and ground state.", "r²SCAN puts the magnetic metals Cr, Fe and Co too low in energy beside many of their compounds, so one that has been made can seem unstable, most of all where that element is among its competing phases.", "r²SCAN can give a metal moments that are too large, or that the real one lacks, and can choose the wrong order."], "caution": "The crystal's structure or ground state is in some doubt; see the notes after the results.", "structure": {"cell": {"a": 3.657, "c": 7.195}, "sites": [["Co", "2a", 0, 0, 0], ["Co", "4d", 0, 0.5, 0.25], ["Pd", "2b", 0, 0, 0.5]], "relaxed_in": "r²SCAN", "starting_structure": "a calculated one from the Alexandria database"}, "values": {"log_moment_slope_with_log_volume": 0.37, "hydrostatic_bulk_modulus_GPa": 195}, "ground_state": {"method": "r²SCAN", "program": "dft", "energy_above_hull_meV_per_atom": 65, "magnetic_order": "ferromagnetic"}, "notes_on_the_results": {"notes": ["With 2% less and more volume (steps of 0.02 in ln V), and the shape and atoms relaxed, in the same magnetic order, the pressure changes by +4.07 and −3.73 GPa, which is a bulk modulus of 195 GPa. Each 1% of volume changes a by 0.38% and c by 0.25%.", "The integral of the spin density's size, which is 1.76 μB per atom, changes by −0.79% when squeezed and by +0.68% when stretched, so d ln m/d ln V is 0.37. The net moment changes by −0.047 and +0.037 μB per formula unit.", "The remaining notes are on the crystal's structure and ground state.", "Another structure of this formula, one built by analogy with a form of Co₃Pt, in space group P6_3/mmc, lies 41 meV per atom below the crystal."]}, "run_times": {"this_property": ["r²SCAN relaxation in a fixed cell, 5 runs (4 atoms, 4,500 k-points, spin-polarised, 1 step): 16 to 23 s each on 16 vCPUs (Intel Xeon), summing to 94 s."]}}